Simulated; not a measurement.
{"formula": "Na5InGe2", "space_group": "P2_1/m", "property": "electric field gradients and quadrupole couplings", "method": {"name": "r²SCAN", "program": "dft", "known_error": "In our tests on 74 crystals, 83 quadrupole couplings of various elements lay typically 10% from the measured ones, and within 25% four times in five, though small ones can be far off."}, "notes": ["The gradients are for atoms at rest. Vzz is the tensor's principal value of largest size. A coupling is the size of eQVzz/h, for the isotope's tabulated quadrupole moment Q (Stone, IAEA, INDC(NDS)-0833, 2021). A site's number counts its element's sites in the structure's order.", "Spin–orbit coupling is left out, which can move the gradients at and beside In. In our tests it moved some heavy elements' by next to nothing, and Bi's in Bi₂Se₃ by over half."], "caution": "Some of these results are doubtful; see the notes after them.", "values": {"sites": {"Na1": {"Vzz_1e21_V_per_m2": 1.54, "asymmetry": 0.47, "isotope": "23Na", "quadrupole_coupling_size_MHz": 3.86, "highest_NQR_line_MHz": 2.0}, "Na2": {"Vzz_1e21_V_per_m2": 1.44, "asymmetry": 0.46, "isotope": "23Na", "quadrupole_coupling_size_MHz": 3.62, "highest_NQR_line_MHz": 1.87}, "Na3": {"Vzz_1e21_V_per_m2": 0.78, "asymmetry": 0.8, "isotope": "23Na", "quadrupole_coupling_size_MHz": 1.96, "highest_NQR_line_MHz": 1.08}, "In": {"Vzz_1e21_V_per_m2": -28.3, "asymmetry": 0.04, "Vzz_axis": "towards a neighbouring Ge", "isotope": "115In", "quadrupole_coupling_size_MHz": 528, "highest_NQR_line_MHz": 88.0}, "Ge1": {"Vzz_1e21_V_per_m2": 4.36, "asymmetry": 0.39, "isotope": "73Ge", "quadrupole_coupling_size_MHz": 20.7, "highest_NQR_line_MHz": 3.4}, "Ge2": {"Vzz_1e21_V_per_m2": -3.71, "asymmetry": 0.84, "isotope": "73Ge", "quadrupole_coupling_size_MHz": 17.6, "highest_NQR_line_MHz": 2.76}}}, "structure": {"cell": {"a": 5.783, "b": 9.323, "c": 8.316, "beta": 96.49}, "sites": [["Na", "2e", 0.0774, 0.25, 0.4853], ["Na", "4f", 0.1711, 0.5689, 0.8751], ["Na", "4f", 0.4029, 0.5747, 0.3139], ["In", "2e", 0.318, 0.25, 0.0874], ["Ge", "2e", 0.0345, 0.25, 0.8347], ["Ge", "2e", 0.556, 0.25, 0.3624]], "relaxed_in": "r²SCAN", "starting_structure": "a guess, made by putting other elements into another crystal's structure, and relaxing or resizing it with learned potentials"}, "ground_state": {"method": "r²SCAN", "program": "dft", "energy_above_hull_meV_per_atom": 0, "magnetic_order": "none"}, "notes_on_the_results": {"notes": ["By Löwdin's projections, In's p orbital along the axis of Vzz holds 0.78 electrons, and the two across it 0.75 each on average. These counts move charge from anions to cations, so they compare only between sites with like neighbours, and to about 0.03 electron. In our tests an imbalance of under 0.2 electron followed the gradient poorly.", "Where the asymmetry is near 1, Vzz's sign and axis say little.", "The remaining notes are on the crystal's structure and ground state.", "In r²SCAN, a gap as narrow as this crystal's is often half the real one, or less."]}, "run_times": {"this_property": ["r²SCAN single point with electric field gradients (16 atoms, 84 k-points): 9 s on 16 vCPUs (Intel Xeon).", "r²SCAN single point (16 atoms, 84 k-points): 14 s on 16 vCPUs (Intel Xeon).", "Together these used 6.1 vCPU-minutes."]}}